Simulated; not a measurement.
{"material": "amorphous Sb₁₇Te₅₁Se₃₂", "nominal_atomic_percent": {"Sb": 17.0, "Se": 32.0, "Te": 51.0}, "how_its_cells_were_made": "A learned potential (a NEP) cooled 6 melts of about 100 atoms (starting temperature 1200 K) at 0.7 K/ps, under 0.3 GPa, and another, PET-MAD, annealed them. VASP, in r²SCAN+rVV10 without spin, then relaxed each glass's atoms and volume at 0 K. The melts were cooled under a load, which was chosen to bring six trial glasses near their measured densities. So fast a quench leaves more disorder than a real glass has, and the composition may really crystallise or unmix.", "cell": "Number 6 of 6. One cell's values scatter about the glass's.", "atoms_in_the_cell": {"Sb": 18, "Se": 33, "Te": 53}, "structure": {"method": "A learned potential's quench, last relaxed in r²SCAN+rVV10 by our DFT code.", "cubic_cell_side_angstrom": 15.249, "positions_angstrom": {"Sb": [[5.19, 0.81, 10.51], [0.77, 0.24, 4.03], [2.67, 13.12, 1.46], [5.75, 10.71, 1.35], [10.3, 3.89, 1.98], [2.72, 11.06, 4.74], [10.27, 10.25, 0.61], [13.0, 12.82, 14.53], [10.63, 6.71, 14.73], [8.42, 1.26, 8.29], [9.37, 12.18, 12.7], [3.19, 9.03, 7.83], [8.55, 2.75, 14.0], [6.61, 9.3, 4.74], [1.79, 5.15, 9.44], [13.8, 6.39, 2.01], [3.09, 12.74, 9.71], [6.32, 13.35, 7.7]], "Se": [[5.46, 11.6, 9.75], [5.49, 5.65, 6.22], [8.31, 11.78, 15.24], [11.84, 12.14, 1.5], [10.92, 4.08, 14.53], [11.21, 10.49, 13.37], [6.03, 8.19, 2.46], [7.4, 14.65, 9.94], [6.37, 1.03, 12.9], [3.95, 6.37, 8.75], [1.92, 11.41, 7.27], [14.32, 9.06, 14.76], [6.59, 0.73, 6.49], [0.02, 11.33, 15.21], [5.1, 13.49, 0.52], [7.72, 3.84, 1.18], [3.14, 14.21, 3.8], [8.87, 10.32, 3.5], [14.78, 13.51, 2.91], [4.03, 14.51, 7.99], [9.5, 8.43, 9.22], [7.31, 4.81, 12.74], [11.63, 5.89, 11.63], [4.97, 9.64, 14.3], [7.27, 3.32, 9.21], [12.79, 3.61, 4.59], [3.1, 10.53, 1.76], [2.79, 4.26, 11.67], [3.86, 14.26, 11.77], [3.58, 8.55, 5.3], [10.58, 6.66, 2.08], [13.38, 6.54, 14.7], [0.78, 14.59, 6.47]], "Te": [[2.81, 0.79, 14.98], [7.39, 6.29, 14.84], [5.37, 7.66, 10.87], [14.59, 5.93, 6.47], [0.83, 1.53, 10.3], [5.49, 11.95, 4.73], [15.03, 3.75, 14.27], [8.89, 6.92, 5.17], [13.06, 10.34, 4.35], [13.32, 2.06, 11.15], [11.59, 9.29, 6.46], [1.48, 6.45, 1.54], [2.78, 2.83, 7.1], [14.86, 13.25, 11.53], [10.2, 1.98, 11.53], [6.31, 9.3, 8.36], [1.65, 12.16, 13.39], [10.4, 0.67, 2.0], [0.18, 8.92, 4.51], [2.08, 3.78, 0.78], [8.86, 3.59, 4.88], [10.58, 14.7, 13.45], [12.42, 0.42, 7.59], [0.17, 8.45, 7.48], [13.68, 3.55, 2.04], [13.66, 4.3, 8.76], [11.74, 6.64, 5.68], [6.47, 5.08, 4.01], [1.42, 7.93, 13.97], [8.27, 15.17, 0.33], [11.85, 7.64, 9.77], [0.11, 1.71, 7.37], [3.84, 6.23, 12.95], [7.06, 8.78, 13.15], [8.51, 0.85, 4.28], [2.33, 4.38, 4.86], [11.06, 3.89, 7.97], [13.03, 13.21, 6.39], [14.33, 14.94, 0.79], [9.58, 4.56, 10.39], [6.31, 15.04, 2.42], [13.86, 10.68, 10.79], [0.11, 7.36, 10.32], [11.25, 11.81, 10.09], [10.4, 12.4, 6.91], [1.45, 9.59, 11.56], [12.34, 14.48, 10.31], [4.24, 3.27, 3.25], [9.17, 12.65, 4.4], [12.77, 1.02, 4.61], [7.81, 6.77, 7.76], [4.7, 2.6, 14.12], [0.51, 1.2, 13.29]]}}, "density": {"method": "The volume that VASP's r²SCAN+rVV10 gave after the learned potential's quench.", "known_error": "It was about 4% under the measured density in 32 chalcogenide glasses and films.", "g_per_cm3": 5.41}, "thermal_conductivity": {"method": "Calculated by the harmonic theory of Allen and Feldman, in r²SCAN+rVV10 without spin, by our plane-wave PAW DFT code. That relaxed the cell's atoms again at its volume, to 0.003 eV/Å, and found its force constants by perturbation theory, at 300 eV and Γ. They were interpolated to 4×4×4 wavevectors. The long-ranged forces of the Born charges are left out in this cell, where the filled and empty levels at that k-point, which may be a defect's, lie within 0.5 eV, and the levels there are smeared by 0.05 eV. A mode's diffusivity sums its couplings to the others by the heat flux, and we gave that sum's delta function a Gaussian's standard deviation of 0.28 meV, which is four spacings of the lower half of the modes. The modes have Bose–Einstein statistics, and the structure is frozen at every temperature. Anharmonicity, the long free paths of sound waves, any electrons' heat and a film's interfaces are left out.", "known_error": "It usually reads low, and it failed its check on changes. For about 35 chalcogenide glasses and films at room temperature, it gave a median of about 0.75 of the measured value, and 0.6 to 1.15 for eight in ten. Most bulk selenides read about 0.7, as did Ge₂Sb₂Te₅, the best-measured film, while one laboratory's films and two Te-rich glasses mostly read high. It followed the changes among bulk Ge–Ga–Se glasses, but among like tellurides it did worse than assuming none. Other temperatures are unchecked, and many such glasses soften or crystallise below 600 K.", "cautions": ["Some of these results are doubtful; see the notes after them."], "at_300_k_w_per_m_k": 0.164, "along_x_y_and_z_at_300_k_w_per_m_k": [0.156, 0.164, 0.173], "by_temperature_w_per_m_k": {"100 K": 0.153, "150 K": 0.16, "200 K": 0.162, "250 K": 0.164, "300 K": 0.164, "400 K": 0.165, "500 K": 0.165, "600 K": 0.165}, "notes_on_the_results": {"cautions": ["In this cell, some interpolated modes away from Γ are imaginary, and are left out."]}}, "run_times": ["r²SCAN+rVV10 relaxation, perturbation theory and Allen–Feldman sums in our DFT code (104 atoms): 3,875 s on 16 vCPUs (AMD EPYC)."]}